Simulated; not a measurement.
{"material": "amorphous Si₂₄S₇₆", "family": "selector and phase-change alloys", "design": {"base": "S", "second": "Si", "second_percent": 24, "third": null, "third_percent": 0, "fourth": null, "fourth_percent": 0}, "nominal_atomic_percent": {"S": 76.0, "Si": 24.0}, "method": "One cell of this glass, which learned potentials quenched from the melt and DFT then relaxed. One cell's values scatter about the glass's. The melts were cooled under a load, which was chosen to bring six trial glasses near their measured densities. So fast a quench leaves more disorder than a real glass has, and the composition may really crystallise or unmix. VASP then calculated the cells in r²SCAN+rVV10 at one k-point, without spin. A learned potential proposes how the ions follow a strain or a field, and directions in which it slides are pinned. That can leave one cell's modulus a fifth too high. The moduli are Voigt's averages, an upper bound. Neighbours are counted within 0.4 Å of the sum of their covalent radii but not across four-membered rings, and their means are over the atoms. The mean bond length averages each kind of bond's median. The formation energy is from the elements' crystals and molecules, with no correction. The electrons' responses are plain r²SCAN's. The spectrum is of independent electrons on a finer mesh, with the empty bands raised by HSE06's shift. Tauc's line is fitted where α is 100,000 to 400,000 per cm. The index is at 1550 nm, from that spectrum alone. The index leaves out the defects' absorption, below the Tauc gap or under 0.25 eV in r²SCAN. A nearly gapless cell's index can be a fifth from the others'.", "check_against_measurements": {"summary": "Against measurements on chalcogenide films and glasses, this method's mean error, and its root-mean-square error in a change, were: density 3% low and 4% (32 cases, and 1 with no value); Young's modulus 14% low and 20% (32 cases); index 7% high and 11% (18 cases); dielectric constant κ 4% high and 24% (8 cases, and 2 with no value); Tauc gap 22% low and 29% (27 cases). Over amorphous materials of all sorts, they were 1% high and 2% for 50 bond lengths, and 1% high and 13% for 53 coordination numbers. Between like materials the Tauc gap did no better than predicting no change. There were too few cases to judge dielectric constant κ. No formation energy or thermal conductivity was compared.", "properties": {"density": {"bar": "met", "least_change_taken_as_resolved": "10%"}, "Young's modulus": {"bar": "missed, with an error in a change of 20%, against a bar of 13% and 44% for predicting no change", "least_change_taken_as_resolved": "22%"}, "refractive index": {"bar": "missed, with an error in a change of 11%, against a bar of 3.5% and 22% for predicting no change", "least_change_taken_as_resolved": "13%"}, "mean bond length": {"bar": "missed, with an error in a change of 2.7% among films, against a bar of 2% and 22% for predicting no change", "least_change_taken_as_resolved": "4%"}, "mean coordination number": {"bar": "missed, with an error in a change of 13% (15% among films), against a bar of 10% and 69% for predicting no change", "least_change_taken_as_resolved": "17%"}}, "failed": {"Tauc gap, between like materials": "an error in a change of 29%, against a bar of 9% and 24% for predicting no change"}}, "atoms_in_the_cell": {"S": 76, "Si": 24}, "density_g_per_cm3": 1.81, "youngs_modulus_gpa": 6.566, "mean_coordination": 2.48, "mean_bond_length_angstrom": 2.12, "formation_energy_ev_per_atom": -0.443, "static_dielectric_constant": 4.462, "refractive_index": 1.84, "tauc_gap_ev": 3.188, "bulk_modulus_gpa": 5.91, "shear_modulus_gpa": 2.497, "electronic_dielectric_constant": 3.496, "hse06_gap_between_levels_at_gamma_ev": 3.157, "failures": [], "structure_from_the_learned_potential": {"cubic_cell_side_angstrom": 14.07, "positions_angstrom": {"S": [[12.06, 2.672, 13.617], [13.577, 9.324, 7.347], [6.307, 1.947, 0.44], [9.354, 10.742, 13.219], [13.954, 5.287, 5.16], [2.471, 12.982, 13.13], [5.774, 4.544, 4.107], [7.895, 9.783, 5.582], [0.332, 5.735, 13.86], [2.933, 8.796, 6.244], [4.266, 4.737, 5.46], [6.349, 3.152, 12.778], [5.388, 12.535, 5.535], [8.592, 8.833, 2.039], [3.064, 5.758, 2.256], [11.761, 1.014, 5.414], [2.401, 9.081, 9.416], [4.101, 11.83, 2.331], [6.084, 8.939, 8.46], [5.645, 1.397, 7.412], [11.561, 7.419, 4.853], [11.103, 6.309, 9.782], [5.816, 12.371, 12.605], [2.017, 5.948, 7.772], [1.527, 2.308, 12.538], [5.315, 8.097, 3.298], [2.642, 3.6, 4.605], [8.483, 6.687, 7.372], [9.578, 9.388, 8.768], [3.042, 3.726, 2.63], [11.22, 12.554, 1.447], [12.936, 11.833, 4.873], [9.599, 12.429, 4.998], [2.644, 6.3, 11.316], [5.119, 12.135, 9.412], [8.132, 6.942, 10.952], [11.965, 12.491, 7.892], [1.538, 9.736, 3.59], [13.656, 8.112, 11.796], [7.697, 12.282, 1.494], [11.677, 2.171, 7.16], [8.578, 3.345, 8.034], [12.969, 3.982, 3.888], [0.03, 12.08, 10.48], [8.831, 0.186, 8.618], [10.541, 6.11, 3.63], [8.056, 12.469, 7.847], [8.036, 1.133, 5.252], [10.26, 3.57, 6.795], [10.611, 6.08, 13.384], [4.53, 4.061, 12.707], [9.534, 3.661, 11.491], [9.842, 10.354, 5.146], [12.424, 6.142, 6.221], [4.99, 1.092, 3.717], [4.491, 0.929, 10.972], [12.938, 8.742, 1.247], [0.557, 11.916, 1.454], [1.478, 11.891, 7.309], [13.348, 13.734, 13.011], [12.066, 5.254, 2.543], [6.096, 9.375, 0.051], [10.923, 0.398, 2.21], [12.432, 12.898, 11.331], [9.212, 3.152, 0.944], [4.447, 1.071, 0.432], [7.161, 11.533, 9.368], [2.044, 13.362, 4.303], [9.543, 0.188, 13.097], [5.225, 7.007, 8.315], [1.965, 8.873, 0.223], [4.786, 11.231, 11.182], [13.998, 4.806, 10.332], [1.036, 13.852, 10.033], [3.063, 3.296, 9.473], [6.552, 5.993, 1.121]], "Si": [[9.831, 5.755, 11.408], [9.344, 7.323, 9.219], [2.042, 11.728, 2.959], [6.657, 8.056, 1.636], [11.447, 13.015, 5.886], [1.159, 0.252, 12.12], [10.495, 1.506, 0.436], [0.673, 9.807, 1.648], [4.346, 13.897, 12.79], [6.009, 0.511, 5.491], [13.501, 11.398, 6.88], [4.145, 13.222, 3.938], [7.992, 8.766, 7.455], [3.38, 2.649, 11.5], [7.903, 10.312, 0.665], [9.441, 12.541, 0.277], [0.551, 6.206, 11.789], [3.246, 7.683, 8.022], [1.972, 5.077, 9.711], [10.384, 3.971, 13.431], [7.775, 1.519, 7.337], [0.138, 7.867, 13.844], [5.135, 6.056, 2.725], [1.587, 9.795, 7.577]]}}, "structure_relaxed_by_dft": {"cubic_cell_side_angstrom": 14.185, "positions_angstrom": {"S": [[12.187, 2.18, 13.123], [13.646, 9.281, 7.551], [6.477, 1.831, 0.436], [9.172, 10.508, 13.313], [13.484, 6.737, 4.934], [2.701, 12.851, 13.236], [5.624, 4.909, 4.528], [7.813, 9.93, 5.728], [0.481, 6.106, 0.14], [2.783, 8.585, 6.371], [4.155, 4.995, 5.936], [6.299, 3.254, 13.048], [5.519, 12.999, 5.712], [8.319, 8.789, 2.093], [2.677, 6.115, 2.949], [12.057, 0.708, 5.087], [2.436, 9.216, 9.535], [4.179, 12.253, 2.566], [6.023, 9.055, 8.513], [6.118, 1.823, 7.417], [10.41, 7.183, 4.086], [11.207, 6.176, 9.538], [6.062, 12.473, 12.619], [1.909, 5.96, 8.195], [1.53, 2.005, 12.776], [5.094, 8.413, 3.56], [2.553, 3.792, 5.182], [8.376, 6.744, 7.401], [9.62, 9.371, 8.805], [2.721, 4.06, 3.189], [11.325, 12.307, 1.201], [13.021, 11.537, 4.821], [9.731, 12.385, 4.872], [2.691, 6.492, 11.653], [5.399, 12.424, 9.384], [8.391, 6.865, 11.009], [12.114, 12.535, 7.765], [1.703, 10.094, 3.716], [13.792, 8.296, 12.121], [7.796, 12.303, 1.478], [12.249, 1.888, 6.796], [9.328, 3.422, 7.762], [13.39, 4.842, 4.131], [0.12, 12.068, 10.347], [9.199, 0.264, 8.442], [10.285, 5.28, 3.304], [8.315, 12.687, 7.712], [8.296, 1.188, 5.108], [10.99, 3.429, 6.475], [11.091, 5.687, 13.117], [4.403, 3.937, 13.162], [9.535, 3.507, 11.28], [9.752, 10.31, 5.091], [11.598, 6.97, 5.747], [5.036, 1.425, 3.875], [4.57, 0.93, 11.18], [13.156, 9.128, 1.466], [0.625, 12.353, 1.718], [1.466, 11.806, 7.207], [13.644, 13.327, 13.099], [12.16, 5.035, 2.488], [5.794, 9.576, 0.237], [11.172, 0.085, 1.86], [12.694, 12.81, 11.323], [9.543, 2.872, 0.63], [4.675, 0.892, 0.515], [7.413, 11.752, 9.22], [2.121, 13.749, 4.56], [9.594, 13.99, 12.982], [5.21, 7.114, 8.575], [2.001, 9.336, 0.306], [5.06, 11.442, 11.095], [14.161, 4.871, 10.927], [1.216, 13.828, 10.135], [3.074, 3.39, 9.866], [5.987, 6.146, 1.387]], "Si": [[10.051, 5.567, 11.242], [9.436, 7.282, 9.182], [2.135, 12.13, 3.193], [6.294, 8.209, 1.808], [11.627, 12.878, 5.72], [1.304, 14.126, 12.26], [10.686, 1.146, 0.062], [0.773, 10.227, 1.802], [4.517, 13.9, 12.931], [6.232, 0.822, 5.528], [13.597, 11.287, 6.856], [4.222, 13.662, 4.157], [7.96, 8.832, 7.558], [3.372, 2.549, 11.82], [7.739, 10.299, 0.71], [9.468, 12.348, 0.149], [0.62, 6.414, 12.226], [3.186, 7.678, 8.244], [1.971, 5.163, 10.17], [10.613, 3.616, 13.116], [8.238, 1.694, 7.176], [0.211, 8.224, 14.171], [4.792, 6.346, 3.156], [1.551, 9.747, 7.674]]}}, "run_times": ["melt and quench on a learned NEP in LAMMPS, and an anneal on PET-MAD-S 1.6, 6 runs (100 atoms): 703 to 1,522 s each on 4 vCPUs (AMD EPYC, Intel Xeon).", "r²SCAN+rVV10 relaxation in VASP, 6 runs (100 atoms): 220 to 1,045 s each on 16 vCPUs (AMD EPYC, Intel Xeon).", "r²SCAN response to a field in VASP, 4 runs (100 atoms): 855 to 1,956 s each on 16 vCPUs (AMD EPYC, Intel Xeon).", "r²SCAN+rVV10 force constants in VASP, 4 runs (100 atoms): 441 to 640 s each on 16 vCPUs (AMD EPYC, Intel Xeon).", "r²SCAN+rVV10 elastic constants in VASP, 5 runs (100 atoms): 710 to 1,069 s each on 16 vCPUs (AMD EPYC, Intel Xeon).", "HSE06 levels in VASP, 4 runs (100 atoms): 120 to 160 s each on 16 vCPUs (AMD EPYC, Intel Xeon).", "r²SCAN optical spectrum in VASP, 4 runs (100 atoms): 339 to 456 s each on 16 vCPUs (Intel Xeon).", "r²SCAN+rVV10 elastic constants in VASP, with no result: 796 s on 16 vCPUs (Intel Xeon)."]}